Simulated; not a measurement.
{"formula": "MgHg4Se5", "space_group": "I-4m2", "property": "plasma frequency and Fermi velocity", "method": {"name": "r²SCAN+rVV10", "program": "The DFT code and BoltzTraP2 26.3.1", "known_error": "In our tests on 28 metals, its plasma frequencies missed the measured ones by 13% in the median and were mostly too high, most of all in the magnets Fe and FeSn, at 1.7 and 2.6 times the measured."}, "caution": "Some of these results are doubtful; see the notes after them.", "structure": {"cell": {"a": 4.323, "c": 30.367}, "sites": [["Mg", "2a", 0, 0, 0], ["Hg", "4e", 0, 0, 0.199], ["Hg", "4e", 0, 0, 0.403], ["Se", "2c", 0, 0.5, 0.25], ["Se", "4f", 0, 0.5, 0.0457], ["Se", "4f", 0, 0.5, 0.6481]], "relaxed_in": "r²SCAN+rVV10", "starting_structure": "a calculated one, made by putting other elements into a structure from the Materials Project or the Crystallography Open Database and relaxing it with the learned potential PET-OMat"}, "values": {"plasma_frequency_eV": null, "rms_fermi_velocity_1e5_m_per_s": null, "resistivity_times_mean_free_path_1e-16_ohm_m2": null}, "ground_state": {"method": "r²SCAN+rVV10", "program": "dft", "energy_above_hull_meV_per_atom": 31, "magnetic_order": "none"}, "notes_on_the_results": {"notes": ["BoltzTraP2 interpolated the bands from 1235 irreducible k-points. The sums over the Fermi surface are at 300 K, without spin–orbit coupling. The plasma frequency is Drude's, unscreened. All electrons are taken to have one mean free path λ, which isn't calculated. Correlations that make electrons heavier are left out. The figures below failed a check, so they are only a guide, and aren't given as values.", "The plasma frequency is 0.18 eV in the ab plane and 0.15 along c, with a root mean square of 0.17. The root-mean-square velocity is 4.85 × 10⁵ m/s.", "The resistivity times λ is 11000 × 10⁻¹⁶ Ω m² in the ab plane and 14000 along c, with a harmonic mean of 12000. A product of over 999 isn't given as a value, since it is only rough, and the k-mesh's noise can make it far too low.", "With under 0.02 states per eV and atom at the Fermi level the sums are unsure, since the k-meshes may miss or misjudge such small pockets of carriers. The valence and conduction bands overlap by next to nothing, if at all, so the number of carriers depends strongly on the temperature.", "These figures aren't quite converged: between the two densest k-meshes that were used, the lowest, the middle and the highest plasma frequency differ by 0.02, 0.01 and 0.01 eV, and their root mean square by 6%.", "A plasma frequency under 0.2 eV may be mostly the k-mesh's noise.", "A check of the slopes at some points suggests that the interpolation makes the plasma frequency about 6% too high.", "The remaining notes are on the crystal's structure and ground state.", "The ground state's bands, in r²SCAN+rVV10, touch or overlap only slightly, and that functional can close a real gap."]}, "run_times": {"this_property": ["r²SCAN+rVV10 single point with band energies, 9 runs (10 atoms, 243 k-points): from 18 s (bands at 72 k-points) to 4.0 min (bands at 1,235 k-points) on 16 vCPUs, summing to 11 min.", "BoltzTraP2, band interpolation and Boltzmann transport, 5 runs (10 atoms, 4 bands): from 2 s (35 irreducible k-points) to 9 s (1,235 irreducible k-points) on 4 vCPUs (Intel Xeon), summing to 18 s.", "Together these used 3.0 vCPU-hours."]}}